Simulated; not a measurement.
{"formula": "Co5SiB2", "space_group": "I4/mcm", "property": "magnetic ground state among collinear orders", "method": {"name": "r²SCAN", "program": "dft", "known_error": "On metals of V to Ni other than oxides and halides in our tests, it told rightly whether a magnet has a net moment or is an antiferromagnet in 82 of 96, made strong magnets' net moments 14% too large on average, and gave moments to 13 of 22 that have no magnetic order. Its competing phases and elements may have used one too. Put on one zero, their energies agreed within 0.13 meV per atom in nine of ten, but about one magnetic run in fifty ended in another state."}, "notes": ["The moments are spins alone, and a site's is that within a sphere whose radius is about 0.4 of its atom's shortest bond.", "A label such as Co1 counts that element's sites, in the structure's order.", "Moments that are too large can reverse the polarisation's sign, as they do in iron.", "r²SCAN puts the magnetic metals Cr, Fe and Co too low in energy beside many of their compounds, so one that has been made can seem unstable, most of all where that element is among its competing phases.", "In our tests r²SCAN made most magnetic metals' net moments too large, a few by over half. A weak moment can be several times too large, and even a large one may not be real."], "caution": "Some of these results are doubtful; see the notes after them.", "structure": {"cell": {"a": 5.504, "c": 9.757}, "sites": [["Co", "4c", 0, 0, 0], ["Co", "16l", 0.1624, 0.6624, 0.137], ["Si", "4a", 0, 0, 0.25], ["B", "8h", 0.3727, 0.8727, 0]], "relaxed_in": "r²SCAN", "starting_structure": "a calculated one, made by putting other elements into a structure from the Materials Project or the Crystallography Open Database and relaxing it with the learned potential PET-OMat"}, "values": {"magnetic_order": "ferromagnetic", "kind_of_order_is_decided_in_this_method": false, "net_moment_μB_per_formula_unit": 5.45, "magnetisation_T": 0.86, "site_moments_μB": {"Co1": 1.25, "Co2": 1.12, "Si": -0.04}, "spin_polarisation_at_fermi_level_percent": -3, "list_of_orders": [{"order": "parallel spins", "energy_meV_per_magnetic_atom": 0}, {"order": "spins opposed in none of the Co1–Co2 pairs at 2.46 Å, all of the Co2–Co2 pairs at 2.59 Å and none of the Co1–Co1 pairs at 3.89 Å", "energy_meV_per_magnetic_atom": 4.0}, {"order": "parallel spins with other moments on Co", "energy_meV_per_magnetic_atom": 38}, {"order": "spins opposed in all of the Co1–Co2 pairs at 2.46 Å, all of the Co2–Co2 pairs at 2.59 Å and none of the Co1–Co1 pairs at 3.89 Å (0.4 to 1.2 μB on Co)", "energy_meV_per_magnetic_atom": 116}]}, "ground_state": {"method": "r²SCAN", "program": "dft", "energy_above_hull_meV_per_atom": 17}, "notes_on_the_results": {"notes": ["By their coarse meshes of k-points, the list's energies can be several meV off.", "The polarisation is averaged over about 0.1 eV, and is negative since it favours the minority spin.", "The magnetic order is undecided, since the lowest states are too close to rank with confidence. One of them has opposed spins and no net moment, and the values are for another.", "This is the lowest state found from 65 collinear starts. The list's distances and energies, per Co, are from rougher runs with fewer k-points, on the structure relaxed from parallel spins. With the two compared states relaxed and with the full k-points, the best other state lies 1.5 meV per Co higher. The list leaves out further states, from +38 up."]}}